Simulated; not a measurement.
{"formula": "Te", "space_group": "P3_121", "property": "a U for most anions' p and metals' d shells, and the gap", "method": {"name": "ACBN0, starting from the crystal as relaxed in r²SCAN+rVV10", "program": "Octopus 16.4; Quantum ESPRESSO 7.5", "run_in": "PBEsol+U by ACBN0", "as_run": ["Octopus calculated a U, less its J, for each shell below, from its own orbitals and occupations by ACBN0, self-consistently in PBEsol, without spin or spin–orbit coupling and with no atom moved."], "by_quantity": ["band gap: PBEsol with ACBN0's U's"], "in_general": "ACBN0 gives most anions' p shells and most metals' filled or filling d shells a U, from their Hartree–Fock energy, self-consistently in PBEsol without spin–orbit coupling. Its orbitals aren't orthogonalised, which can change gaps by 1 eV. A magnet starts from its ground state's order, and its orbitals' states aren't searched. On 67 crystals, four magnetic, our tests missed measured gaps by 0.5 eV on average, and by up to 2.4. Octopus calculates the U's and the bands, and Quantum ESPRESSO checks the gap with the same U's. Our own scripts read the gaps from them."}, "notes": ["Octopus calculated a U, less its J, for each shell below, from its own orbitals and occupations by ACBN0, self-consistently in PBEsol, without spin or spin–orbit coupling and with no atom moved.", "Hubbard U: Te 5p 5.35 eV. No other shell gets one. A state counts towards a U by its share on that shell, so the U is smaller, often by half, where the shell's band mixes with another.", "The band edges were sought on the k-mesh, and at the ground state's own edges and nearest valleys."], "structure": {"cell": {"a": 4.466, "c": 5.949}, "sites": [["Te", "3a", 0.2649, 0, "1/3"]], "relaxed_in": "r²SCAN+rVV10", "starting_structure": "a measured one from the Crystallography Open Database"}, "values": {"band_gap_by_ACBN0_in_eV": 0.33, "mean_U_of_the_most_electronegative_anion's_p_shell_by_ACBN0_in_eV": 5.3}, "notes_on_the_results": {"notes": ["Band gap: those U's give 0.33 eV (Quantum ESPRESSO, which checks it, gives 0.35 eV). It is indirect, and the least direct one is 0.37 eV. In plain PBEsol, on the same structure, the gap is 0.09 eV."]}, "run_times": {"this_calculation": ["Octopus, PBEsol ACBN0 self-consistent DFT+U ground state with a second run without U (3 atoms, 4×4×4 k-mesh, 26×26×36 real-space grid): 2.2 min on 16 vCPUs (Intel Xeon)."]}}